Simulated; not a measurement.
{"formula": "CaY2O4", "space_group": "Fd-3m", "property": "spin–orbit splittings at the band edges", "method": {"name": "r²SCAN with spin–orbit coupling", "program": "dft", "known_error": "In our tests on 11 semiconductors with no atom heavier than tellurium, r²SCAN's split-off energies were typically 5% under the measured ones (in Carrier and Wei, arXiv:cond-mat/0403409), while its gaps are usually too narrow, and its spin splittings have had only one test against measurement (Sakano et al., arXiv:1205.3005)."}, "notes": ["The bands, and so the gap, were made self-consistent with spin–orbit coupling, with no atom moved.", "The crystal has an inversion, which with time reversal keeps every level twofold, so no band's spins are split.", "The remaining notes are on the crystal's structure and ground state.", "The gap in r²SCAN is typically 20 to 30% too narrow, by our tests."], "structure": {"origin_choice": 2, "cell": {"a": 9.6}, "sites": [["Ca", "8a", 0.125, 0.125, 0.125], ["Y", "16d", 0.5, 0.5, 0.5], ["O", "32e", 0.263, 0.263, 0.263]], "relaxed_in": "r²SCAN", "starting_structure": "a calculated one from the Materials Project"}, "values": {"r²SCAN_gap_without_the_coupling_eV": 4.8, "r²SCAN_gap_with_the_coupling_eV": 4.8, "valence_top_at": "X", "conduction_bottom_at": "Γ", "valence_spin_splitting_meV": 0, "valence_spin_splitting_coefficient_α_eV_Å": 0, "conduction_spin_splitting_meV": 0, "conduction_spin_splitting_coefficient_α_eV_Å": 0}, "ground_state": {"method": "r²SCAN", "program": "dft", "energy_above_hull_meV_per_atom": 57, "magnetic_order": "none"}, "notes_on_the_results": {"notes": ["Without the coupling, neither edge is a threefold level that lies clear of the other bands, so no split-off energy is given."]}, "run_times": {"this_property": ["r²SCAN+SOC single point with band energies (14 atoms, 4×4×4 k-mesh, with a search for the band edges over many further k-points): 9 s on 16 vCPUs (AMD EPYC)."]}}